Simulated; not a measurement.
{"formula": "LaGaN", "space_group": "Cmcm", "property": "orbital make-up of the electronic states", "method": {"name": "r²SCAN, with Löwdin's projections of the states", "program": "our DFT code", "known_error": "In our tests on 61 crystals, our DFT code and VASP agreed within 0.05 eV on a centre and 1 point on a share nine times in ten, but another choice of orbitals often changes a share by 10 to 60% of itself, and typically moves a centre by 0.1 eV, or by 0.3 for an early metal's d and 0.7 for a metal's p."}, "notes": ["Our DFT code projects the states on free atoms' orbitals, made orthogonal by Löwdin's method, and our own script averages over energy, so counts and shares are approximate.", "A shell's centre is the mean energy of the middle 80% of its filled states, over all its element's atoms, and its marks are the means around their 10% and 90% points. Its count includes its share of the bonds, so a formally empty shell has one too.", "What a shell has below the lowest energy that is counted, as in the 2s bands of N, O and F, is left out, so its count can be short.", "Energies are from the Fermi level, and states are counted down to −12 eV, or −17 for Ga 4s. A shell may have gaps between its marks, so its centre is a mean and needn't be a level. Weight in a distant band can pull a mark far out, and the centre too.", "Densities of states are of both spins, and are converged to about 5%, except beside narrow peaks and in dips. Those at the Fermi level are averaged over about 0.1 eV, so beside a steep edge they take in its tail.", "The rest of the states lies in shells that aren't named, such as most elements' outer s, or in no orbital, as between the atoms. Most metals' empty p shells aren't projected on, so their neighbours' counts and shares take in part of that weight.", "The d shell of La is wide enough to take in part of the neighbours' states, so its weight in the filled states and at the Fermi level can be too high.", "The f shell of La is empty in the free atom, so its count is mixed in from other states, and its weight in the filled states and at the Fermi level depends much on the projection."], "values": {"filled_shells": {"La 5d": {"electrons_per_atom": 1.6, "centre_eV": -3.18, "lower_mark_eV": -6.0, "upper_mark_eV": -0.7}, "La 4f": {"electrons_per_atom": 0.2, "centre_eV": -2.42, "lower_mark_eV": -4.7, "upper_mark_eV": -0.4}, "Ga 4s": {"electrons_per_atom": 0.9, "centre_eV": -7.31, "lower_mark_eV": -11.3, "upper_mark_eV": -3.7}, "Ga 4p": {"electrons_per_atom": 1.8, "centre_eV": -3.29, "lower_mark_eV": -7.2, "upper_mark_eV": -0.7}, "N 2p": {"electrons_per_atom": 4.0, "centre_eV": -3.51, "lower_mark_eV": -5.1, "upper_mark_eV": -2.4}}, "states_at_the_fermi_level_per_eV_per_atom": 0.23, "mean_states_per_eV_per_atom_in_ranges_from_the_fermi_level": {"−1.5 to 0 eV": 0.22, "−0.3 to 0 eV": 0.19, "0 to 0.3 eV": 0.23, "0 to 1.5 eV": 0.31}, "shares_at_the_fermi_level_percent": {"La 5d": 45, "Ga 4p": 32, "La 4f": 11, "N 2p": 8, "Ga 4s": 2, "the rest": 3}, "states_at_the_fermi_level_per_eV_per_atom_of_its_element": {"La 5d": 0.31, "La 4f": 0.072, "Ga 4s": 0.011, "Ga 4p": 0.22, "N 2p": 0.052}}, "structure": {"cell": {"a": 3.723, "b": 14.43, "c": 4.079}, "sites": [["La", "4c", 0, 0.1606, 0.25], ["Ga", "4c", 0, 0.4587, 0.25], ["N", "4c", 0, 0.326, 0.25]], "relaxed_in": "r²SCAN", "starting_structure": "a calculated one from the Alexandria database"}, "ground_state": {"method": "r²SCAN", "program": "our DFT code", "energy_above_hull_meV_per_atom": 76, "magnetic_order": "none"}, "notes_on_the_results": {"notes": ["Within 1.5 eV of the Fermi level the density of states, per eV and atom and averaged over about 0.1 eV, is highest (0.58) at the upper end of that range. Within 1.5 eV of the Fermi level it is lowest (0.19) at −0.20 eV.", "The remaining notes are on the crystal's structure and ground state.", "The crystal's relaxation began in space group P2_1/m with 6 atoms in the primitive cell, and ended within 0.03 Å of the higher symmetry of space group Cmcm.", "The crystal lies 76 meV per atom above another structure of this formula, one built by analogy with a form of AcGaN, in space group R-3m."]}, "run_times": {"this_property": ["Our DFT code, r²SCAN single point with density of states (6 atoms, 450 k-points, 2,592-point k-mesh for the density of states): 16 s on 16 vCPUs (AMD EPYC)."]}}